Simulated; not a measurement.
{"formula": "Ba2BN2F", "space_group": "Pnma", "property": "point defect", "of": {"defect": "Si on B's site"}, "method": {"name": "r²SCAN supercell at one k-point, searched from several starting structures in PBEsol, relaxed in VASP, given its energies by single points in our DFT code, corrected for its size, and set against HSE06's band edges", "program": "VASP 6.6.1 for the supercells' structures, with our DFT code for their energies, our DFT code for the band edges and the permittivity, and pydefect 0.10.1 for the correction", "known_error": "Twenty donors' levels were 0.15 eV from measured ones on average, but the seven deeper than 0.1 eV were 0.4 off and the worst 1.4; formation energies were 0.5 eV off for Schottky and Frenkel pairs, nearly all in halides, and a like calculation of neutral oxygen vacancies was 0.8 eV off. All those tests but the oxygen vacancies' had VASP's energies for the supercells, and not our DFT code's. The cells weren't relaxed again in our DFT code, which would usually change the energies only slightly. A capture's relaxation and emission peak are more sensitive to that."}, "notes": ["Charges from +1 to −3 were calculated, in a supercell of 72 atoms whose images lie 10.5 Å apart. There, at one mean-value k-point, away from Γ, VASP relaxed 19 defect structures with PBEsol, and then, with r²SCAN, the best at each charge that the defect held. A relaxation stops, often at its first step in the second functional, once it is predicted to gain under 4 meV more in the first or 8 meV in the second, and that gain is counted. One that runs out of steps may have up to 50 meV left. The size correction (after Kumagai and Oba) uses a static permittivity of 12.8 to 13.0 by axis.", "The remaining notes are on the crystal's structure and ground state.", "The gap in r²SCAN is typically 20 to 30% too narrow, by our tests."], "caution": "Some of these results are doubtful; see the notes after them.", "structure": {"cell": {"a": 10.607, "b": 4.192, "c": 10.536}, "sites": [["Ba", "4c", 0.0287, 0.25, 0.1654], ["Ba", "4c", 0.1777, 0.25, 0.5144], ["B", "4c", 0.2226, 0.25, 0.8299], ["N", "4c", 0.1422, 0.25, 0.9293], ["N", "4c", 0.3111, 0.25, 0.7397], ["F", "4c", 0.4495, 0.25, 0.0949]], "relaxed_in": "r²SCAN", "starting_structure": "a guess, made by putting other elements into another crystal's structure, and relaxing or resizing it with learned potentials"}, "values": {"host_band_gap_eV": 3.69, "stable_charges": [1, 0, -1, -2], "transition_levels": [{"charges": "+1/0", "above_valence_band_eV": 1.24, "below_conduction_band_eV": 2.45}, {"charges": "0/-1", "above_valence_band_eV": 1.99, "below_conduction_band_eV": 1.7}, {"charges": "-1/-2", "above_valence_band_eV": 3.54, "below_conduction_band_eV": 0.15}], "formation_energy_with_fermi_level_at_valence_band_top_eV": {"+1": 1.25, "0": 2.49, "-1": 4.49, "-2": 8.02, "-3": 11.84}, "formation_energy_with_fermi_level_in_mid_gap_eV": 2.49, "growth_for_these_energies": {"favours_the_defect": "most", "chemical_potentials_from_elements_at_0_K_eV": {"Si": -1.34, "B": -1.41}, "in_equilibrium_with": ["elemental Ba", "solid BaF₂ from the Materials Project", "solid BaSiN₂ from the Materials Project"]}, "unpaired_electrons": {"+1": 0, "0": 1, "-1": 0, "-2": 1}, "capture_of_a_carrier": {"charge_before": -1, "captures": "hole", "zero_phonon_line_eV": 1.99, "relaxation_energy_eV": null, "mean_phonon_energy_meV": null, "huang_rhys_factor": null, "classical_barrier_to_nonradiative_capture_eV": null, "emission_peak_if_radiative_eV": null, "emission_width_at_300_K_eV": null}}, "ground_state": {"method": "r²SCAN", "program": "our DFT code", "energy_above_hull_meV_per_atom": 0, "magnetic_order": "none"}, "notes_on_the_results": {"notes": ["Aligned by the mean electrostatic potential, HSE06's valence-band top lies 0.48 eV below r²SCAN's, and its conduction-band bottom 0.32 eV above r²SCAN's, whose gap is 2.89 eV with the supercell's settings. Unless it is said below, a deep level stays put while those edges move, so its depth changes by that edge's shift.", "The formation energies and levels are from single points in our DFT code with r²SCAN, at the same k-point, on the structures that VASP relaxed: the perfect cell's and the defect's at charges of +1, 0, −1, −2 and −3. The elements' energies are our DFT code's too, as the chemical potentials are. The structures, the spins, the orbitals that decide which states count and the relaxation that follows a capture are VASP's. So are r²SCAN's own gap and band edges above, and the energy by which the perfect crystal traps a carrier, which therefore compares only roughly with the energies here.", "At a charge of +1, it has 2 N at 1.59 Å, where B had 2 N at 1.34 Å, and lies 0.3 Å off the site. At a charge of 0, with one unpaired electron and 83% of the atoms' spin on two N and one Si, it has 2 N at 1.63 Å, where B had 2 N at 1.34 Å, and lies 0.3 Å off the site. At a charge of −1, it has 2 N at 1.67 Å, where B had 2 N at 1.34 Å, and lies 0.3 Å off the site. At a charge of −2, with one unpaired electron and 53% of the atoms' spin on one N, one Si and two Ba, it has 2 N at 1.69 to 1.72 Å, where B had 2 N at 1.34 Å, and lies 0.4 Å off the site.", "At a charge of −1 the defect can capture a hole from the valence-band top, which frees 1.99 eV. The energy that the atoms then give to phonons is too sensitive to the small forces that were left on the initial structure, so it isn't given, and nor is what follows from it. Any error in HSE06's gap passes into these energies. The hole is taken from its band's edge, though by this method it first traps itself in this crystal, by 0.30 eV, which would lower the zero-phonon line by as much.", "That near the conduction-band bottom, and at so high a charge, (−1/−2) may not lie in the gap at all, given the error of the correction for the cell's size.", "F₂ and N₂ are taken as no richer than at 1000 K and 1 bar, and all else is at 0 K. The supercell's shape and volume were held, and the strain around this Si reaches its images, so the formation energies may be too high or too low.", "At a charge of −3, where it isn't stable, the last carriers may be the band's own, which only so small a cell holds near the defect. The level (−1/−2) lies inside r²SCAN's own conduction band, and would leave the gap if it moved with that edge to HSE06's. Only the nearest neighbours are listed, so longer bonds may be left out. HSE06 often makes so wide a gap too narrow, by a few tenths of an eV or, in the widest, by over 2 eV, so levels may lie further from one edge or both than is given, and one just inside the true gap may be missed. The edges' error also passes into the formation energies of charged states, and of those with a shallow or localised carrier."]}, "run_times": {"this_property": ["Our DFT code, r²SCAN single point (24 atoms, 24 k-points): 17 s on 4 vCPUs (AMD EPYC).", "Our DFT code, HSE06 single point with band energies (24 atoms, 32 k-points, bands at 1 k-point): 1.7 min on 32 vCPUs (AMD EPYC).", "Our DFT code, r²SCAN single point with band energies (24 atoms, 63 k-points, bands at 4 k-points): 26 s on 4 vCPUs (AMD EPYC).", "Our DFT code, r²SCAN DFPT Γ-point phonons, permittivity and Born charges with their ground state (24 atoms, 32 k-points, further k-points of its own for the field's response): 66 s on 16 vCPUs (AMD EPYC).", "pydefect, finite-size charge corrections, 21 runs: 2 to 3 s each on 4 vCPUs (AMD EPYC), summing to 43 s.", "Our DFT code, r²SCAN single point, 6 runs (72 atoms, 1 k-point): from 30 s (charged cell) to 93 s on 4 vCPUs (Intel Xeon), summing to 5.9 min.", "Its runs, timed or not, include those on the perfect crystal, and any on an element, but not those behind its hull of competing phases."]}}